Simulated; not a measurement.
{"formula": "Tl2HfBr5Cl", "space_group": "I4mm", "property": "band gap", "method": {"name": "HSE06, without phonons or spin–orbit coupling, but for the values that name the coupling", "program": "dft"}, "notes": ["The change that spin–orbit coupling makes to the gap is from HSE06 made self-consistent with it.", "In our tests on five halides of Tl or Pb, HSE06's gap with the coupling was 0.4 to 1.0 eV narrower than the measured one.", "Coordinates of k are in the reciprocal axes of the conventional cell."], "caution": "The crystal's structure or ground state is in some doubt; see the notes after the results.", "values": {"band_gap_eV": 4.06, "gap_type": "indirect", "valence_top_at": "zone-boundary point k = (0.5, 0.5, 0)", "conduction_bottom_at": "Γ", "least_direct_gap_eV": 4.09, "least_direct_gap_at": "Γ", "band_gap_with_spin_orbit_eV": 3.93, "gap_type_with_spin_orbit": "indirect, but nearly direct", "least_direct_gap_with_spin_orbit_eV": 3.95}, "structure": {"cell": {"a": 7.383, "c": 10.113}, "sites": [["Tl", "4b", 0, 0.5, 0], ["Hf", "2a", 0, 0, 0.2509], ["Br", "2a", 0, 0, 0.9944], ["Br", "8c", 0.2494, 0.2494, 0.2465], ["Cl", "2a", 0, 0, 0.4902]], "relaxed_in": "r²SCAN+rVV10", "starting_structure": "a calculated one from the Alexandria database"}, "ground_state": {"method": "r²SCAN+rVV10", "program": "dft", "energy_above_hull_meV_per_atom": 10, "band_gap_eV": 3.31, "band_gap_with_spin_orbit_eV": 3.2, "magnetic_order": "none"}, "notes_on_the_results": {"notes": ["The remaining notes are on the crystal's structure and ground state.", "The crystal's relaxation moved far from the starting structure.", "The crystal's strongest bonds, judged by their lengths, formed layers before its relaxation, and now form a three-dimensional network."], "on_the_method": {"known_error": "In our tests on ten ionic halides to which it gave 4 to 6 eV, HSE06 was 1.1 to 2.6 eV narrower than the measured band gap."}}, "run_times": {"this_property": ["HSE06 single point with band energies (9 atoms, 3×3×3 k-mesh, bands at 5 k-points): 29 s on 16 vCPUs (Intel Xeon).", "HSE06 single point (9 atoms, 16 k-points): 19 s on 16 vCPUs (Intel Xeon).", "HSE06+SOC single point (9 atoms, 16 k-points): 88 s on 16 vCPUs (Intel Xeon).", "Together these used 36 vCPU-minutes."]}}